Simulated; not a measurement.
{"material": "amorphous Si₁O₁.₄₅N₀.₃₆ on Si", "family": "amorphous insulators on silicon, germanium and other cubic channels", "design": {"channel": "Si", "host": "Si", "guest": null, "share": 0.3, "nitrogen": 0.2}, "what": "one periodic stack of amorphous Si₁O₁.₄₅N₀.₃₆ and Si(001), with two interfaces", "formula": "N20O80Si135", "method": "A stack is periodic, with two abrupt interfaces on Si(001), and has no native oxide, interlayer, hydrogen or fixed charge. The insulator has just enough extra anions to take the electrons of the faces' cut bonds. The insulator was melted and quenched between the faces by the learned potential PET-MAD, with every mass set to 25 u, under restraints that keep the channel whole, its back bonds free of anions, the anions apart and the film unpolarised. Then r²SCAN relaxed it for up to about eight steps at one k-point, with the channel's inner planes held, and lined up the two sides by the potentials at their atoms. The insulator's edges are medians over 6 cells of the glass alone, which PET-MAD quenched and r²SCAN relaxed. They are from PBE0 with 1/ε∞ of exact exchange, in one snapshot of PET-MAD's zero-point and 300 K vibrations. The channel's edges are HSE06's at r²SCAN's lattice, with the valence edge raised as spin–orbit coupling raises r²SCAN's. The code is our DFT code, but for the channel's lattice and spin–orbit shift and the glass's ε∞, which are VASP's.", "check_against_measurements": {"summary": "This method failed its check, against internal photoemission from one group on 12 channels and photoemission from seven groups on silicon. Between channels, a change in the insulator's conduction edge over the channel's valence edge was 0.68 eV off (root mean square), where 0.5 was allowed and predicting no change gives 0.70. A change of insulator was 0.69 eV off for electrons, against 0.64, and 0.87 for holes, against 0.92. Without silica, both were about twice as far off as predicting no change. Against internal photoemission, the conduction edges of insulators other than silica lay 0.5 eV too low on silicon, on average, and 0.5 eV too high on germanium. Barriers for holes were 0.7 eV too high on average, and Al₂O₃'s and HfO₂'s on silicon 0.9 to 2.3 eV too high. Nine of the alloy channels weren't compared, SiGe among them. The channel's gap, which the barrier for electrons subtracts, is unchecked, as are the density, the permittivity and the bonds.", "properties": {}}, "caveats": ["The potential feels no long-range field, and it sets where the ions near the interface end up, and so the interface's dipole. Melting eight pairs again in r²SCAN moved their mean barriers by up to 0.7 eV, and the standard errors leave that out.", "A stack has a gap if r²SCAN gives it over 0.3 eV at its one k-point. The others are averaged in, and the mean is unsound if they are the majority.", "By our own rule, a cell is partly crystallised if its cations' strongest Bragg peak is over half a perfect crystal's. Glassy ones have 0.15 to 0.4 of it, and some lie between.", "The hybrid's gaps of these glasses can miss those of real films by about 2 eV either way. Silica's is 9.9 eV against a measured 8.9 (Afanas'ev and Stesmans, 2000)."], "against_photoemission": "This very pair wasn't compared. In the check's SiO₂ on Si, the insulator's conduction edge over the channel's valence edge is 0.11 eV below the median of 3 series of measurements (whose values span 0.2 eV), and the barrier for holes is 1.13 eV above the median of 5 series of measurements (whose values span 0.5 eV). Nitrogen moves the valence edge, and this design may miss by another amount.", "this_stack": {"electron_barrier_ev": null, "hole_barrier_ev": null, "r2scan_gap_at_one_k_point_ev": 0.034}, "mean_of_all_stacks": {"electron_barrier_ev": null, "hole_barrier_ev": null, "percent_with_a_gap": 30.0}, "partly_crystallised": false, "strongest_bragg_peak_of_the_cations": 0.284, "mean_atom_of_the_channel_faces": {"bonds_to_insulator_anions": 2.062, "bonds_to_insulator_cations": 0.062, "bonds_along_the_face": 0.0, "share_with_under_four_bonds": 0.062}, "largest_force_left_ev_angstrom": 0.092, "quench_ps": 13.8, "structure_from_learned_potential": {"lattice_angstrom": [[10.88, 0.0, 0.0], [0.0, 10.88, 0.0], [0.0, 0.0, 31.81]], "sites_fractional": [["Si", 0.0413, 0.0387, 0.4312], ["Si", 0.2424, 0.2421, 0.4294], ["Si", 0.0017, 0.4374, 0.4351], ["Si", 0.2884, 0.7742, 0.4272], ["Si", 0.4949, 0.975, 0.4249], ["Si", 0.7779, 0.2789, 0.4212], ["Si", 0.5451, 0.5307, 0.4376], ["Si", 0.7433, 0.7122, 0.4077], ["Si", 0.1301, 0.3658, 0.382], ["Si", 0.3808, 0.1251, 0.3874], ["Si", 0.1375, 0.8848, 0.3882], ["Si", 0.3897, 0.6213, 0.3893], ["Si", 0.6221, 0.3821, 0.3866], ["Si", 0.8928, 0.1317, 0.3845], ["Si", 0.6335, 0.8755, 0.3804], ["Si", 0.9059, 0.6101, 0.382], ["Si", 0.0043, 0.2515, 0.3389], ["Si", 0.2552, 0.0051, 0.3425], ["Si", 0.0077, 0.7602, 0.3432], ["Si", 0.2559, 0.5032, 0.3443], ["Si", 0.4999, 0.2538, 0.3437], ["Si", 0.7598, 0.0073, 0.3422], ["Si", 0.5009, 0.747, 0.3414], ["Si", 0.7499, 0.5045, 0.3423], ["Si", 0.125, 0.125, 0.2993], ["Si", 0.375, 0.375, 0.2993], ["Si", 0.125, 0.625, 0.2993], ["Si", 0.375, 0.875, 0.2993], ["Si", 0.625, 0.125, 0.2993], ["Si", 0.875, 0.375, 0.2993], ["Si", 0.625, 0.625, 0.2993], ["Si", 0.875, 0.875, 0.2993], ["Si", 0.0, 0.0, 0.2565], ["Si", 0.25, 0.25, 0.2565], ["Si", 0.0, 0.5, 0.2565], ["Si", 0.25, 0.75, 0.2565], ["Si", 0.5, 0.0, 0.2565], ["Si", 0.75, 0.25, 0.2565], ["Si", 0.5, 0.5, 0.2565], ["Si", 0.75, 0.75, 0.2565], ["Si", 0.125, 0.375, 0.2138], ["Si", 0.375, 0.125, 0.2138], ["Si", 0.125, 0.875, 0.2138], ["Si", 0.375, 0.625, 0.2138], ["Si", 0.625, 0.375, 0.2138], ["Si", 0.875, 0.125, 0.2138], ["Si", 0.625, 0.875, 0.2138], ["Si", 0.875, 0.625, 0.2138], ["Si", 0.0, 0.25, 0.171], ["Si", 0.25, 0.0, 0.171], ["Si", 0.0, 0.75, 0.171], ["Si", 0.25, 0.5, 0.171], ["Si", 0.5, 0.25, 0.171], ["Si", 0.75, 0.0, 0.171], ["Si", 0.5, 0.75, 0.171], ["Si", 0.75, 0.5, 0.171], ["Si", 0.125, 0.125, 0.1283], ["Si", 0.375, 0.375, 0.1283], ["Si", 0.125, 0.625, 0.1283], ["Si", 0.375, 0.875, 0.1283], ["Si", 0.625, 0.125, 0.1283], ["Si", 0.875, 0.375, 0.1283], ["Si", 0.625, 0.625, 0.1283], ["Si", 0.875, 0.875, 0.1283], ["Si", 0.0023, 0.9948, 0.0851], ["Si", 0.2536, 0.2433, 0.086], ["Si", 0.0033, 0.4946, 0.0837], ["Si", 0.2483, 0.748, 0.0845], ["Si", 0.5121, 0.9946, 0.0844], ["Si", 0.7492, 0.2471, 0.086], ["Si", 0.4987, 0.5033, 0.0859], ["Si", 0.7528, 0.7427, 0.0844], ["Si", 0.1209, 0.3528, 0.0419], ["Si", 0.3871, 0.1237, 0.0444], ["Si", 0.1228, 0.8695, 0.04], ["Si", 0.3652, 0.6151, 0.0414], ["Si", 0.6276, 0.3801, 0.0455], ["Si", 0.8734, 0.118, 0.046], ["Si", 0.6301, 0.8598, 0.0389], ["Si", 0.873, 0.6157, 0.0405], ["Si", 0.971, 0.2459, 0.9984], ["Si", 0.2768, 0.9815, 0.0046], ["Si", 0.9838, 0.7514, 0.9969], ["Si", 0.2575, 0.4646, 0.0004], ["Si", 0.4824, 0.2824, 0.0039], ["Si", 0.7565, 0.9115, 0.9796], ["Si", 0.4688, 0.759, 0.9996], ["Si", 0.771, 0.4633, 0.9973], ["Si", 0.5055, 0.1258, 0.6512], ["O", 0.3703, 0.3725, 0.9877], ["O", 0.6568, 0.6335, 0.8906], ["Si", 0.7643, 0.1938, 0.7725], ["Si", 0.6797, 0.4302, 0.6221], ["Si", 0.1547, 0.5407, 0.6403], ["O", 0.524, 0.8157, 0.8762], ["Si", 0.6007, 0.754, 0.9138], ["Si", 0.1671, 0.4011, 0.8667], ["O", 0.7434, 0.2051, 0.4646], ["O", 0.0535, 0.983, 0.8053], ["Si", 0.8171, 0.2975, 0.6856], ["O", 0.6874, 0.7725, 0.8048], ["N", 0.5739, 0.5108, 0.7525], ["Si", 0.8647, 0.5605, 0.5645], ["O", 0.416, 0.3069, 0.5382], ["Si", 0.6159, 0.1548, 0.4845], ["O", 0.9799, 0.4686, 0.5579], ["Si", 0.0039, 0.9435, 0.8519], ["O", 0.3107, 0.7852, 0.8373], ["Si", 0.2246, 0.812, 0.8792], ["O", 0.9604, 0.1455, 0.5197], ["Si", 0.7093, 0.947, 0.6429], ["Si", 0.5519, 0.5344, 0.7034], ["N", 0.1374, 0.1488, 0.4581], ["Si", 0.1331, 0.6307, 0.4881], ["Si", 0.4135, 0.8852, 0.8539], ["O", 0.574, 0.9441, 0.7557], ["O", 0.8043, 0.5219, 0.6133], ["N", 0.8979, 0.4226, 0.6888], ["O", 0.1252, 0.274, 0.8889], ["Si", 0.9307, 0.527, 0.8502], ["O", 0.5578, 0.9139, 0.5613], ["O", 0.2548, 0.0597, 0.9605], ["O", 0.4576, 0.2144, 0.6885], ["Si", 0.3027, 0.9582, 0.6716], ["O", 0.019, 0.3526, 0.477], ["N", 0.8205, 0.9224, 0.6805], ["Si", 0.3687, 0.7083, 0.6642], ["Si", 0.2994, 0.4762, 0.7167], ["O", 0.4757, 0.5587, 0.8319], ["O", 0.0815, 0.828, 0.8685], ["O", 0.2269, 0.6986, 0.9117], ["O", 0.0191, 0.05, 0.886], ["O", 0.143, 0.2918, 0.54], ["O", 0.7199, 0.304, 0.6447], ["Si", 0.1257, 0.4355, 0.5545], ["N", 0.1595, 0.7551, 0.5682], ["N", 0.5745, 0.6633, 0.5609], ["Si", 0.1207, 0.6019, 0.9261], ["N", 0.5221, 0.4848, 0.4899], ["O", 0.8609, 0.6751, 0.685], ["O", 0.8536, 0.4079, 0.4297], ["O", 0.6506, 0.6402, 0.4393], ["Si", 0.635, 0.0236, 0.9302], ["N", 0.6144, 0.1532, 0.5382], ["Si", 0.4317, 0.3521, 0.4902], ["Si", 0.0058, 0.1919, 0.9003], ["N", 0.2932, 0.3221, 0.736], ["Si", 0.3574, 0.0525, 0.9233], ["O", 0.7675, 0.9833, 0.5173], ["O", 0.3931, 0.8756, 0.4407], ["Si", 0.5242, 0.0554, 0.7849], ["O", 0.5164, 0.711, 0.9537], ["O", 0.8665, 0.8921, 0.8421], ["O", 0.3958, 0.1858, 0.9019], ["O", 0.1929, 0.4593, 0.6], ["N", 0.3149, 0.5287, 0.7677], ["O", 0.6364, 0.1481, 0.7936], ["Si", 0.8409, 0.3185, 0.8321], ["O", 0.9438, 0.4173, 0.8152], ["O", 0.4903, 0.0085, 0.9429], ["N", 0.5566, 0.3859, 0.8872], ["O", 0.9917, 0.1957, 0.9505], ["O", 0.7515, 0.0098, 0.5982], ["O", 0.4092, 0.1237, 0.7642], ["Si", 0.6695, 0.0111, 0.5555], ["O", 0.0163, 0.5825, 0.6356], ["O", 0.957, 0.9675, 0.466], ["O", 0.5745, 0.0237, 0.4645], ["O", 0.7302, 0.0585, 0.9689], ["O", 0.7617, 0.5311, 0.5292], ["O", 0.0719, 0.5641, 0.4473], ["Si", 0.438, 0.4322, 0.8554], ["O", 0.634, 0.1361, 0.8959], ["N", 0.4066, 0.5709, 0.6875], ["O", 0.894, 0.17, 0.6744], ["O", 0.9812, 0.92, 0.5477], ["Si", 0.3505, 0.182, 0.7224], ["N", 0.8571, 0.0771, 0.7556], ["O", 0.0279, 0.9851, 0.718], ["O", 0.1868, 0.5048, 0.9571], ["O", 0.021, 0.7165, 0.503], ["Si", 0.5374, 0.2671, 0.5658], ["O", 0.409, 0.336, 0.8167], ["O", 0.895, 0.6566, 0.83], ["O", 0.3052, 0.445, 0.8801], ["O", 0.6358, 0.821, 0.6308], ["Si", 0.4618, 0.5818, 0.7812], ["O", 0.4115, 0.0149, 0.6433], ["Si", 0.6, 0.8005, 0.7644], ["Si", 0.5438, 0.7839, 0.5895], ["Si", 0.0675, 0.2314, 0.5003], ["Si", 0.817, 0.7916, 0.7118], ["O", 0.3513, 0.8293, 0.6948], ["Si", 0.8344, 0.7797, 0.8095], ["Si", 0.6775, 0.4888, 0.9024], ["O", 0.902, 0.7021, 0.5707], ["O", 0.1854, 0.5262, 0.5197], ["Si", 0.2429, 0.7948, 0.6068], ["N", 0.6068, 0.4072, 0.5755], ["Si", 0.8968, 0.0476, 0.7019], ["O", 0.8976, 0.8672, 0.9817], ["O", 0.885, 0.3652, 0.9957], ["N", 0.4004, 0.7659, 0.6148], ["O", 0.673, 0.7544, 0.7226], ["N", 0.6926, 0.8732, 0.9303], ["Si", 0.9664, 0.9639, 0.7646], ["O", 0.6313, 0.0594, 0.6641], ["O", 0.4717, 0.9933, 0.8269], ["Si", 0.5344, 0.2439, 0.9104], ["O", 0.3057, 0.3455, 0.462], ["O", 0.6246, 0.5132, 0.6609], ["O", 0.3598, 0.8607, 0.9923], ["O", 0.2652, 0.0705, 0.703], ["N", 0.8929, 0.8202, 0.7605], ["O", 0.1839, 0.4765, 0.6847], ["N", 0.0611, 0.5199, 0.8818], ["O", 0.5542, 0.2488, 0.9607], ["O", 0.2031, 0.9124, 0.6368], ["O", 0.7923, 0.4543, 0.8651], ["O", 0.4727, 0.7303, 0.7727], ["O", 0.7401, 0.2705, 0.7295], ["O", 0.246, 0.7127, 0.4712], ["O", 0.1741, 0.3713, 0.8164], ["Si", 0.8956, 0.5473, 0.6625], ["Si", 0.609, 0.5352, 0.5386], ["Si", 0.2948, 0.3795, 0.7867], ["N", 0.309, 0.9426, 0.8898], ["Si", 0.0205, 0.7768, 0.5505], ["O", 0.0203, 0.6784, 0.953], ["O", 0.2238, 0.6761, 0.647], ["N", 0.7192, 0.4811, 0.9504], ["Si", 0.9147, 0.0044, 0.5136], ["O", 0.5016, 0.2074, 0.6096], ["O", 0.8904, 0.2384, 0.8715], ["O", 0.5119, 0.2471, 0.4661]]}, "structure_after_r2scan": {"lattice_angstrom": [[10.88, 0.0, 0.0], [0.0, 10.88, 0.0], [0.0, 0.0, 31.81]], "sites_fractional": [["Si", 0.0334, 0.0386, 0.4321], ["Si", 0.2363, 0.2393, 0.4298], ["Si", 0.9999, 0.4301, 0.436], ["Si", 0.2829, 0.7771, 0.4279], ["Si", 0.4878, 0.9764, 0.4262], ["Si", 0.7739, 0.2809, 0.4212], ["Si", 0.5379, 0.5341, 0.4377], ["Si", 0.7347, 0.7228, 0.4124], ["Si", 0.1281, 0.365, 0.3824], ["Si", 0.3767, 0.1254, 0.3879], ["Si", 0.1336, 0.8871, 0.389], ["Si", 0.3851, 0.6248, 0.3899], ["Si", 0.6167, 0.3832, 0.3874], ["Si", 0.8885, 0.1324, 0.3852], ["Si", 0.6279, 0.8809, 0.3818], ["Si", 0.8848, 0.6257, 0.378], ["Si", 0.0024, 0.2502, 0.3393], ["Si", 0.2534, 0.0045, 0.3426], ["Si", 0.0091, 0.7625, 0.3425], ["Si", 0.2545, 0.5031, 0.3446], ["Si", 0.4982, 0.2527, 0.3438], ["Si", 0.7583, 0.0067, 0.3424], ["Si", 0.5009, 0.7467, 0.3419], ["Si", 0.746, 0.4994, 0.3418], ["Si", 0.125, 0.125, 0.2993], ["Si", 0.375, 0.375, 0.2993], ["Si", 0.125, 0.625, 0.2993], ["Si", 0.375, 0.875, 0.2993], ["Si", 0.625, 0.125, 0.2993], ["Si", 0.875, 0.375, 0.2993], ["Si", 0.625, 0.625, 0.2993], ["Si", 0.875, 0.875, 0.2993], ["Si", 0.0, 0.0, 0.2565], ["Si", 0.25, 0.25, 0.2565], ["Si", 0.0, 0.5, 0.2565], ["Si", 0.25, 0.75, 0.2565], ["Si", 0.5, 0.0, 0.2565], ["Si", 0.75, 0.25, 0.2565], ["Si", 0.5, 0.5, 0.2565], ["Si", 0.75, 0.75, 0.2565], ["Si", 0.125, 0.375, 0.2138], ["Si", 0.375, 0.125, 0.2138], ["Si", 0.125, 0.875, 0.2138], ["Si", 0.375, 0.625, 0.2138], ["Si", 0.625, 0.375, 0.2138], ["Si", 0.875, 0.125, 0.2138], ["Si", 0.625, 0.875, 0.2138], ["Si", 0.875, 0.625, 0.2138], ["Si", 0.0, 0.25, 0.171], ["Si", 0.25, 0.0, 0.171], ["Si", 0.0, 0.75, 0.171], ["Si", 0.25, 0.5, 0.171], ["Si", 0.5, 0.25, 0.171], ["Si", 0.75, 0.0, 0.171], ["Si", 0.5, 0.75, 0.171], ["Si", 0.75, 0.5, 0.171], ["Si", 0.125, 0.125, 0.1283], ["Si", 0.375, 0.375, 0.1283], ["Si", 0.125, 0.625, 0.1283], ["Si", 0.375, 0.875, 0.1283], ["Si", 0.625, 0.125, 0.1283], ["Si", 0.875, 0.375, 0.1283], ["Si", 0.625, 0.625, 0.1283], ["Si", 0.875, 0.875, 0.1283], ["Si", 0.0, 0.996, 0.0852], ["Si", 0.2511, 0.2455, 0.0859], ["Si", 0.0004, 0.4965, 0.0838], ["Si", 0.2456, 0.7501, 0.0846], ["Si", 0.5093, 0.997, 0.0843], ["Si", 0.7452, 0.2503, 0.0864], ["Si", 0.4965, 0.5043, 0.086], ["Si", 0.7506, 0.7446, 0.0847], ["Si", 0.1165, 0.3551, 0.0422], ["Si", 0.383, 0.1254, 0.0444], ["Si", 0.1179, 0.8711, 0.0399], ["Si", 0.3611, 0.6159, 0.0418], ["Si", 0.6225, 0.3801, 0.0451], ["Si", 0.8718, 0.123, 0.047], ["Si", 0.6235, 0.8593, 0.0396], ["Si", 0.8684, 0.6167, 0.0407], ["Si", 0.9643, 0.2527, 0.999], ["Si", 0.2717, 0.9832, 0.0055], ["Si", 0.9757, 0.7546, 0.9979], ["Si", 0.2518, 0.4678, 0.0011], ["Si", 0.4752, 0.2841, 0.0039], ["Si", 0.7441, 0.9115, 0.9803], ["Si", 0.4625, 0.7602, 0.0005], ["Si", 0.763, 0.4683, 0.9978], ["Si", 0.4852, 0.1307, 0.6504], ["O", 0.3641, 0.3755, 0.9879], ["O", 0.6417, 0.6362, 0.8906], ["Si", 0.7441, 0.2004, 0.7739], ["Si", 0.6624, 0.4387, 0.6226], ["Si", 0.1407, 0.5444, 0.6399], ["O", 0.5102, 0.8218, 0.8765], ["Si", 0.5871, 0.7574, 0.9137], ["Si", 0.1552, 0.4035, 0.8673], ["O", 0.7398, 0.2104, 0.4654], ["O", 0.0367, 0.9901, 0.8059], ["Si", 0.7945, 0.308, 0.6876], ["O", 0.6737, 0.7727, 0.8057], ["N", 0.5563, 0.5151, 0.7523], ["Si", 0.8514, 0.5609, 0.5646], ["O", 0.4057, 0.3077, 0.5374], ["Si", 0.6109, 0.1597, 0.4844], ["O", 0.9656, 0.467, 0.5588], ["Si", 0.9886, 0.9478, 0.8524], ["O", 0.2961, 0.7892, 0.8375], ["Si", 0.2106, 0.8167, 0.8794], ["O", 0.9539, 0.1445, 0.5212], ["Si", 0.6901, 0.953, 0.644], ["Si", 0.5369, 0.5433, 0.7033], ["N", 0.131, 0.1475, 0.4591], ["Si", 0.1173, 0.6324, 0.4868], ["Si", 0.3989, 0.8893, 0.8539], ["O", 0.5657, 0.9484, 0.7572], ["O", 0.79, 0.5262, 0.6137], ["N", 0.871, 0.4354, 0.6917], ["O", 0.1133, 0.2765, 0.8897], ["Si", 0.9201, 0.5323, 0.851], ["O", 0.5465, 0.9189, 0.5618], ["O", 0.2467, 0.062, 0.9616], ["O", 0.4366, 0.2209, 0.6871], ["Si", 0.2818, 0.9643, 0.6702], ["O", 0.0097, 0.3497, 0.4786], ["N", 0.8004, 0.9318, 0.6821], ["Si", 0.3521, 0.7153, 0.6643], ["Si", 0.2837, 0.4813, 0.7171], ["O", 0.4604, 0.5625, 0.832], ["O", 0.0674, 0.8326, 0.8687], ["O", 0.2151, 0.7034, 0.9121], ["O", 0.0038, 0.0533, 0.887], ["O", 0.1339, 0.2932, 0.5411], ["O", 0.6971, 0.3136, 0.647], ["Si", 0.1121, 0.4373, 0.5542], ["N", 0.1472, 0.7519, 0.5674], ["N", 0.5629, 0.667, 0.5623], ["Si", 0.1109, 0.6056, 0.9269], ["N", 0.5108, 0.4888, 0.4901], ["O", 0.849, 0.6873, 0.6833], ["O", 0.8525, 0.4094, 0.4282], ["O", 0.6455, 0.6398, 0.4416], ["Si", 0.6244, 0.026, 0.9307], ["N", 0.6064, 0.1585, 0.5382], ["Si", 0.424, 0.3545, 0.4897], ["Si", 0.9933, 0.1956, 0.9011], ["N", 0.2772, 0.3267, 0.7364], ["Si", 0.3465, 0.0554, 0.9235], ["O", 0.7585, 0.9871, 0.5189], ["O", 0.3872, 0.8769, 0.4433], ["Si", 0.5072, 0.0594, 0.7845], ["O", 0.5053, 0.7123, 0.954], ["O", 0.8511, 0.8962, 0.8429], ["O", 0.385, 0.1885, 0.9021], ["O", 0.18, 0.4644, 0.5994], ["N", 0.299, 0.5331, 0.7682], ["O", 0.6151, 0.1563, 0.7948], ["Si", 0.8275, 0.3254, 0.8336], ["O", 0.9319, 0.4223, 0.8162], ["O", 0.4795, 0.0113, 0.9429], ["N", 0.5446, 0.3884, 0.8871], ["O", 0.9801, 0.1985, 0.9514], ["O", 0.7357, 0.0169, 0.6], ["O", 0.3927, 0.1226, 0.7619], ["Si", 0.6585, 0.0163, 0.5562], ["O", 0.0015, 0.5816, 0.6363], ["O", 0.948, 0.968, 0.4669], ["O", 0.5694, 0.0278, 0.4651], ["O", 0.7184, 0.0595, 0.9701], ["O", 0.748, 0.5338, 0.5294], ["O", 0.0534, 0.5649, 0.4465], ["Si", 0.4255, 0.4353, 0.8554], ["O", 0.6243, 0.1377, 0.8961], ["N", 0.3903, 0.58, 0.6888], ["O", 0.8729, 0.1811, 0.6768], ["O", 0.9702, 0.9196, 0.5486], ["Si", 0.3313, 0.1865, 0.7213], ["N", 0.8386, 0.0846, 0.7576], ["O", 0.0078, 0.9954, 0.7188], ["O", 0.1791, 0.5104, 0.9583], ["O", 0.0056, 0.718, 0.5023], ["Si", 0.5267, 0.2712, 0.5654], ["O", 0.3954, 0.3402, 0.8166], ["O", 0.8826, 0.6618, 0.8314], ["O", 0.2933, 0.4469, 0.8807], ["O", 0.6189, 0.826, 0.632], ["Si", 0.4457, 0.5865, 0.7813], ["O", 0.3891, 0.0223, 0.6415], ["Si", 0.5872, 0.8037, 0.7651], ["Si", 0.5297, 0.7889, 0.5898], ["Si", 0.0613, 0.229, 0.5015], ["Si", 0.8021, 0.7986, 0.712], ["O", 0.3325, 0.8372, 0.6943], ["Si", 0.8203, 0.7835, 0.8101], ["Si", 0.664, 0.4926, 0.9033], ["O", 0.8909, 0.7016, 0.571], ["O", 0.168, 0.5269, 0.5184], ["Si", 0.2274, 0.797, 0.6061], ["N", 0.5918, 0.4126, 0.576], ["Si", 0.8758, 0.0576, 0.7034], ["O", 0.8858, 0.8685, 0.9831], ["O", 0.8797, 0.3727, 0.9953], ["N", 0.3854, 0.771, 0.6147], ["O", 0.6596, 0.7567, 0.7233], ["N", 0.6805, 0.8749, 0.9309], ["Si", 0.9485, 0.9713, 0.7655], ["O", 0.6082, 0.0626, 0.6653], ["O", 0.4543, 0.9982, 0.8266], ["Si", 0.524, 0.2457, 0.9103], ["O", 0.2976, 0.3444, 0.462], ["O", 0.6077, 0.5272, 0.66], ["O", 0.355, 0.8631, 0.9929], ["O", 0.2441, 0.0769, 0.7016], ["N", 0.8771, 0.8266, 0.7612], ["O", 0.1709, 0.4794, 0.6841], ["N", 0.0504, 0.5231, 0.8829], ["O", 0.5457, 0.2508, 0.9605], ["O", 0.1834, 0.9151, 0.6355], ["O", 0.7811, 0.4585, 0.8662], ["O", 0.4588, 0.7353, 0.7732], ["O", 0.7179, 0.2771, 0.7313], ["O", 0.2318, 0.7131, 0.4705], ["O", 0.1608, 0.3733, 0.8172], ["Si", 0.8785, 0.555, 0.6628], ["Si", 0.5952, 0.5397, 0.5387], ["Si", 0.2802, 0.3837, 0.7869], ["N", 0.295, 0.947, 0.8901], ["Si", 0.0081, 0.7761, 0.55], ["O", 0.0102, 0.6823, 0.9538], ["O", 0.2077, 0.6809, 0.6469], ["N", 0.7085, 0.4854, 0.951], ["Si", 0.9056, 0.0048, 0.5144], ["O", 0.4892, 0.2107, 0.6088], ["O", 0.8779, 0.2442, 0.8728], ["O", 0.5076, 0.2521, 0.4657]]}, "definitions": "The barrier for holes is the channel's valence edge less the insulator's, and that for electrons is the insulator's conduction edge less the channel's. By our own rule, the glass's valence edge passes over one filled level for every 20 anions, which in oxides usually puts it 0.2 to 0.7 eV under the highest, and with nitrogen can put it further. Its conduction edge passes over up to as many empty levels that are spread over fewer than ten atoms.", "notes_on_the_results": {"why_null": "Most of this design's stacks have no gap, so charge can cross their interfaces and pin the line-up. The mean barriers are left null, as are those of each stack with no gap."}, "run_times": ["r²SCAN and HSE06 on the channel's crystal in our DFT code (8 atoms): 26 s on 16 vCPUs (Intel Xeon).", "melt, quench and vibrations of the glass with PET-MAD, 6 runs (121 atoms): 1,526 to 1,768 s each on 4 vCPUs (Intel Xeon).", "r²SCAN relaxation of the glass in our DFT code, 6 runs (121 atoms): 119 to 493 s each on 16 vCPUs (AMD EPYC, Intel Xeon).", "levels of the glass in our DFT code, once with HSE06 and twice with dielectric-dependent PBE0, 6 runs (121 atoms): 172 to 542 s each on 16 vCPUs (AMD EPYC, Intel Xeon).", "melt and quench of the insulator on the channel with PET-MAD, 10 runs (235 atoms): 713 to 1,430 s each on 16 vCPUs (AMD EPYC, Intel Xeon).", "r²SCAN relaxation of the stack in our DFT code, 10 runs (235 atoms): 119 to 239 s each on 16 vCPUs (AMD EPYC, Intel Xeon)."]}